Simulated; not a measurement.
{"formula": "La3Fe2Si7", "space_group": "Cmmm", "property": "magnetic ground state among collinear orders", "method": {"name": "r²SCAN", "program": "dft", "known_error": "On metals of V to Ni other than oxides and halides in our tests, it told rightly whether a magnet has a net moment or is an antiferromagnet in 82 of 96, made strong magnets' net moments 14% too large on average, and gave moments to 13 of 22 that have no magnetic order. Its competing phases and elements may have used any of our builds. Put on one zero, their energies agreed within 0.13 meV per atom in nine of ten, but about one magnetic run in fifty ended in another state."}, "notes": ["The moments are spins alone, and a site's is that within a sphere whose radius is about 0.4 of its atom's shortest bond.", "A label such as La1 counts that element's sites, in the structure's order.", "r²SCAN puts the magnetic metals Cr, Fe and Co too low in energy beside many of their compounds, so one that has been made can seem unstable, most of all where that element is among its competing phases.", "Plain r²SCAN's moments in the antiferromagnetic metals that we tested were about right where the measured ones are large, but 1 to 2 μB too high where those are about 2 μB or less. Plain r²SCAN also gives moments, small or large, to many metals that have no magnetic order."], "caution": "Some of these results are doubtful; see the notes after them.", "values": {"magnetic_order": "antiferromagnetic", "kind_of_order_is_decided_in_this_method": true, "net_moment_μB_per_formula_unit": 0.0, "site_moments_μB": {"La1": [0.04, -0.04], "Fe": [1.56, -1.56]}, "list_of_orders": [{"order": "the ground state's order (spins opposed in all of the Fe–Fe pairs at 4.18 Å and all at 4.28 Å)", "energy_meV_per_magnetic_atom": -22}, {"order": "spins opposed in none of the Fe–Fe pairs at 4.18 Å, all at 4.28 Å and none at 6.46 Å", "energy_meV_per_magnetic_atom": -17.7}, {"order": "spins opposed in none of the Fe–Fe pairs at 4.18 Å, all at 4.28 Å and all at 6.46 Å", "energy_meV_per_magnetic_atom": -16.3}, {"order": "spins opposed in all of the Fe–Fe pairs at 4.18 Å and none at 4.28 Å", "energy_meV_per_magnetic_atom": -13.0}, {"order": "parallel spins", "energy_meV_per_magnetic_atom": 0}]}, "structure": {"cell": {"a": 4.171, "b": 25.448, "c": 4.283}, "sites": [["La", "2a", 0, 0, 0], ["La", "4j", 0, 0.3158, 0.5], ["Fe", "4i", 0, 0.1263, 0], ["Si", "2c", 0.5, 0, 0.5], ["Si", "4i", 0, 0.2205, 0], ["Si", "4i", 0, 0.4103, 0], ["Si", "4j", 0, 0.0894, 0.5]], "relaxed_in": "r²SCAN", "starting_structure": "a guess, made by putting other elements into a structure that a learned potential had relaxed, and scaling its cell"}, "ground_state": {"method": "r²SCAN", "program": "dft", "energy_above_hull_meV_per_atom": 156}, "notes_on_the_results": {"notes": ["By their coarse meshes of k-points, the list's energies can be several meV off.", "Spins are opposed in all of the Fe–Fe pairs at 4.17 Å and in all at 4.28 Å.", "This is the lowest state found from 18 collinear starts. The list's distances and energies, per Fe, are from rougher runs with fewer k-points, on the structure relaxed from parallel spins. With the two compared states relaxed and with the full k-points, this state lies 26 meV per Fe below parallel spins. The list leaves out further states, from −9.9 up."]}}